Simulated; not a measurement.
{"formula": "HgIn2NpCl6", "space_group": "R3", "property": "band gap", "method": {"name": "HSE06, without phonons or spin–orbit coupling", "program": "dft", "known_error": "We have no test on such magnets, and in our tests on four magnetic dioxides of actinides HSE06 missed the measured gap by 0.3 eV on average."}, "notes": ["The least direct gap is taken within one spin.", "HSE06's band edges were sought on its k-mesh, at points where the ground state's bands lie at or near their edges, and where its own levels pointed to a narrower gap. So a place that symmetry doesn't fix is usually taken from those bands, and is only rough.", "Spin–orbit coupling, which is left out, splits a partly filled f shell, and may change this gap markedly.", "Coordinates of k are in the reciprocal axes of the conventional cell.", "The remaining notes are on the crystal's structure and ground state.", "A partly filled 5f shell has several states in r²SCAN, and a calculation can end in one that is up to 0.1 eV per atom above the lowest, with another gap and another ranking of the magnetic orders.", "The ground state's moments on neptunium are the spins alone, without the orbital moments that spin–orbit coupling brings. The real moments on neptunium, and their order, may be quite different, or they may vanish.", "r²SCAN puts the filled 5f levels of neptunium too high and the empty ones too low, so the real gap may be much wider than r²SCAN's, as it was by 1.5 to 2 eV in our tests of three dioxides.", "r²SCAN+rVV10 can choose the wrong magnetic order, or give one to a crystal that really has none."], "caution": "The crystal's structure or ground state is in some doubt; see the notes after the results.", "structure": {"cell": {"a": 7.269, "c": 22.682}, "sites": [["Hg", "3a", 0, 0, 0], ["In", "3a", 0, 0, 0.149], ["In", "3a", 0, 0, 0.6886], ["Np", "3a", 0, 0, 0.5123], ["Cl", "9b", 0.0946, 0.3286, 0.4458], ["Cl", "9b", 0.1008, 0.764, 0.2451]], "relaxed_in": "r²SCAN+rVV10", "starting_structure": "a calculated one from the Alexandria database"}, "values": {"band_gap_eV": 2.05, "gap_type": "indirect", "valence_top_at": "Γ", "conduction_bottom_at": "zone-boundary point k = (0, 0.5, 1)", "least_direct_gap_eV": 2.12, "least_direct_gap_at": "near k = (0.1, 0.15, 0.01)", "band_gap_with_spin_orbit_eV": null}, "ground_state": {"method": "r²SCAN+rVV10", "program": "dft", "energy_above_hull_meV_per_atom": 172, "band_gap_eV": 1.19, "band_gap_with_spin_orbit_eV": 1.13, "magnetic_order": "ferromagnetic", "kind_of_order_is_decided_in_this_method": false}, "notes_on_the_results": {"notes": ["Both edges belong to the majority spin.", "HSE06 with spin–orbit coupling isn't set up here for magnets. The change that the coupling makes in r²SCAN+rVV10 would leave a gap of 2.00 eV, but what it does to this partly filled shell there needn't hold in HSE06.", "The remaining notes are on the crystal's structure and ground state.", "The crystal's relaxation moved far from the starting structure.", "The magnetic order is undecided, since the lowest states are too close to rank with confidence. The spins lie 7.3 Å or more apart and hardly couple, so they would be paramagnetic at all but the lowest temperatures.", "The gap depends on the order: in r²SCAN+rVV10 and on the same k-points, another state, with opposed spins and no net moment, has a gap that is 0.07 eV wider."]}, "run_times": {"this_property": ["HSE06 single point with band energies, 2 runs (10 atoms, 25 k-points, bands at 4 k-points, spin-polarised): 4.7 to 7.2 min each on 16 vCPUs (Intel Xeon).", "PBEsol+U single point, 3 runs (10 atoms, 2×2×2 k-mesh, spin-polarised): 18 to 79 s each on 4 vCPUs (Intel Xeon), summing to 2.1 min.", "PBEsol+U search for the lowest filling of the orbitals (10 atoms, 2×2×2 k-mesh, spin-polarised, light settings): 2.7 min on 4 vCPUs (Intel Xeon).", "Together these used 3.5 vCPU-hours."]}}